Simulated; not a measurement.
{"formula": "TaO2F", "space_group": "Cc", "property": "spin–orbit splittings at the band edges", "method": {"name": "r²SCAN with spin–orbit coupling", "program": "dft", "known_error": "In our tests on 11 semiconductors with no atom heavier than tellurium, r²SCAN's split-off energies were typically 5% under the measured ones (in Carrier and Wei, arXiv:cond-mat/0403409), while its gaps are usually too narrow, and its spin splittings have had only one test against measurement (Sakano et al., arXiv:1205.3005)."}, "notes": ["The bands, and so the gap, were made self-consistent with spin–orbit coupling, with no atom moved.", "Coordinates of k are in the reciprocal axes of the conventional cell.", "The remaining notes are on the crystal's structure and ground state.", "In a wide-gap oxide of Ti, V, Nb, Ta, Mo or W, the gap in r²SCAN is typically 0 to 15% below the measured edge of absorption, by our tests.", "With spin–orbit coupling a gap in r²SCAN is usually too narrow, so it needn't be nearer the real one than the gap without."], "values": {"r²SCAN_gap_without_the_coupling_eV": 3.25, "r²SCAN_gap_with_the_coupling_eV": 3.13, "valence_top_at": "near k = (0, 0.08, 0)", "conduction_bottom_at": "near k = (0.01, 0.01, 0)", "valence_spin_splitting_meV": 8, "conduction_split_off_energy_eV": 0.46, "conduction_spin_splitting_meV": 6, "conduction_spin_splitting_coefficient_α_eV_Å": 0.2}, "measured": ["Measured on TaO2F (Pm-3m): optical gap 4.1 eV (powder, diffuse reflectance)."], "structure": {"cell": {"a": 9.372, "b": 5.57, "c": 5.584, "beta": 125.79}, "sites": [["Ta", "4a", 0, 0.2211, 0], ["O", "4a", 0.021, 0.0282, 0.7478], ["O", "4a", 0.2474, 0.2922, 0.2594], ["F", "4a", 0.4743, 0.0235, 0.7544]], "relaxed_in": "r²SCAN", "starting_structure": "a guess, made by putting other elements into another crystal's structure, and relaxing or resizing it with learned potentials"}, "ground_state": {"method": "r²SCAN", "program": "dft", "energy_above_hull_meV_per_atom": 38, "magnetic_order": "none"}, "notes_on_the_results": {"notes": ["Without the coupling, the conduction edge at Γ has three levels within 219 meV. With it, the second pair of levels there lies 152 meV higher than the first, and the third 558 meV higher. That fits one threefold level which the crystal field has split, with a split-off energy of 457 meV, though the levels' orbitals weren't examined.", "Without the coupling, the valence edge isn't a threefold level that lies clear of the other bands, so it gets no split-off energy.", "Spins at the valence edge: the band's two branches lie 7.9 meV apart. The edge lies 0.094 Å⁻¹ from Γ, where time reversal makes them meet, and 9.3 meV higher than the band there. That is more than the splitting, so the edge has been moved by something else, and no linear coefficient describes it. Close to Γ the band's branches part by 2αk, with α of 0.07 eV Å along [0 1 0], under 0.05 roughly along [0 0 1], and next to nothing at right angles to both, which doesn't count as the edge's.", "Spins at the conduction edge: the band's two branches lie 6.5 meV apart. The edge lies 0.018 Å⁻¹ from Γ, where time reversal makes them meet, and 1.6 meV lower than the band there. Near Γ they part by 2αk, with a linear coefficient α of 0.20 eV Å across [1 0 1] and next to nothing along it. The spins turn the opposite way to k as k goes round the point, in Dresselhaus's pattern. Their component along any one axis makes up at most 64% of their squared length, with each direction of k weighted by its splitting squared. But the spin–orbit field that splits the branches keeps less to one axis than the spins do, since they follow it more fully along some axes than along others. The field's share, which is the largest α² over the sum of α² along α's three principal axes, is 51%, and counts as the overall share. Rashba's pattern makes up 5% of the spins' squared length, with the same weights.", "The remaining notes are on the crystal's structure and ground state.", "The crystal lies 38 meV per atom above another structure of this formula, one from our own calculations in space group P3_121."]}, "run_times": {"this_property": ["r²SCAN+SOC single point with band energies (8 atoms, 72 k-points, with a search for the band edges over many further k-points): 15 s on 16 vCPUs (AMD EPYC)."]}}